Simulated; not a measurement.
{"formula": "Fe3PtN", "space_group": "Pm-3m", "property": "magnetic ground state among collinear orders", "method": {"name": "r²SCAN", "program": "dft", "known_error": "On metals of V to Ni other than oxides and halides in our tests, it told rightly whether a magnet has a net moment or is an antiferromagnet in 82 of 96, made strong magnets' net moments 14% too large on average, and gave moments to 13 of 22 that have no magnetic order. Its competing phases and elements may have used one too. Put on one zero, their energies agreed within 0.13 meV per atom in nine of ten, but about one magnetic run in fifty ended in another state."}, "notes": ["The moments are spins alone, and a site's is that within a sphere whose radius is about 0.4 of its atom's shortest bond.", "The values with spin–orbit coupling rest on a further run, with no atom moved and the spins started along c. All the others leave it out.", "Moments that are too large can reverse the polarisation's sign, as they do in iron.", "In our tests r²SCAN made most magnetic metals' net moments too large, a few by over half. A weak moment can be several times too large, and even a large one may not be real."], "caution": "Some of these results are doubtful; see the notes after them.", "values": {"magnetic_order": "ferromagnetic", "kind_of_order_is_decided_in_this_method": true, "net_moment_μB_per_formula_unit": 8.73, "magnetisation_T": 1.79, "site_moments_μB": {"Fe": 2.66, "Pt": 0.43, "N": 0.04}, "spin_polarisation_at_fermi_level_percent": -71, "with_spin_orbit": {"sizes_of_spin_moments_μB": {"Fe": 2.66, "Pt": 0.44}, "net_spin_moment_μB_per_formula_unit": 8.78}, "without_it_on_the_same_k_points": {"sizes_of_spin_moments_μB": {"Fe": 2.67, "Pt": 0.45}, "net_spin_moment_μB_per_formula_unit": 8.82}, "list_of_orders": [{"order": "parallel spins", "energy_meV_per_magnetic_atom": 0}, {"order": "spins opposed in 1/4 of the Fe–Fe pairs at 2.72 Å and half of the bridged Fe–Fe pairs at 3.85 Å", "energy_meV_per_magnetic_atom": 108}, {"order": "spins opposed in half of the Fe–Fe pairs at 2.72 Å and all of the bridged Fe–Fe pairs at 3.85 Å", "energy_meV_per_magnetic_atom": 116}]}, "measured": ["Measured: saturation moment per atom 1.55 μB.", "Measured: saturation moment per atom 1.58 μB (fcc)."], "structure": {"cell": {"a": 3.847}, "sites": [["Fe", "3c", 0, 0.5, 0.5], ["Pt", "1a", 0, 0, 0], ["N", "1b", 0.5, 0.5, 0.5]], "relaxed_in": "r²SCAN", "starting_structure": "a calculated one from the Materials Project"}, "ground_state": {"method": "r²SCAN", "program": "dft", "energy_above_hull_meV_per_atom": 0}, "notes_on_the_results": {"notes": ["By their coarse meshes of k-points, the list's energies can be several meV off.", "The polarisation is averaged over about 0.1 eV, and is negative since it favours the minority spin.", "The pairs that N bridges at over 140° are Fe–N–Fe at 3.85 Å (180°).", "This is the lowest state found from eight collinear starts. The list's distances and energies, per Fe, are from rougher runs with fewer k-points, on the structure relaxed from parallel spins. With the two compared states relaxed and with the full k-points, the best other state of short period (spins opposed in 1/3 of the Fe–Fe pairs at 2.72 Å and 1/3 of bridged Fe–Fe at 3.85 Å) lies 94 meV per Fe higher. An order that turns over less often, as with two layers up and two down, or unevenly, as with one spin in four, lies closer to parallel spins, at +82 meV per Fe with the full k-points, but isn't counted as the best other state. The list leaves out further states, from +126 up.", "The best other state, which lay at +126 meV per Fe in the rougher runs, has relaxed into a structure that differs from the ground state's by a strain of up to 3.3% and shifts of up to 0.07 Å. A start with parallel spins that is relaxed from there reaches no clearly lower form."]}}